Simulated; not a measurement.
{"formula": "RaFe2Se4", "space_group": "I4/m", "property": "altermagnetism and spin splitting", "method": {"name": "r²SCAN+rVV10", "program": "dft", "known_error": "Its classing of a given order agreed with a second analysis for all 137 antiferromagnets in our tests, so it is as sure as the calculated order and structure."}, "notes": ["The values leave out spin–orbit coupling.", "The remaining notes are on the crystal's structure and ground state.", "Nearly all the compounds of Ra from which the hull is built are copies of like elements' compounds, so a missing competing phase is likelier than usual.", "Without a U, the gap in r²SCAN+rVV10 of a compound with moments on an open d shell can be several times too narrow.", "r²SCAN+rVV10 can choose the wrong magnetic order, or give one to a crystal that really has none."], "structure": {"cell": {"a": 8.109, "c": 5.511}, "sites": [["Ra", "2a", 0, 0, 0], ["Fe", "4d", 0, 0.5, 0.25], ["Se", "8h", 0.2029, 0.383, 0]], "relaxed_in": "r²SCAN+rVV10", "starting_structure": "a calculated one, made by putting other elements into a structure from the Materials Project or the Crystallography Open Database, with its cell estimated from like compounds, by learned potentials and a fit to DFT's volumes"}, "values": {"is_altermagnet": false, "largest_spin_moment_within_a_sphere_μB": 3.24}, "ground_state": {"method": "r²SCAN+rVV10", "program": "dft", "energy_above_hull_meV_per_atom": 0, "magnetic_order": "antiferromagnetic"}, "notes_on_the_results": {"notes": ["In the calculated order, spins are opposed in all of the Fe–Fe pairs at 2.76 Å. The real crystal's pattern can be another.", "It isn't an altermagnet, since an inversion takes one spin's atoms to the other's, which makes the two spins' bands the same at every k-point. None of the orders that were searched is one."]}}